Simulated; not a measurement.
{"formula": "KZr2F8", "space_group": "C2/m", "property": "band gap", "method": {"name": "HSE06, without phonons or spin–orbit coupling", "program": "dft", "known_error": "In our tests HSE06 and r²SCAN disagreed on which magnets are half-metals, as on Co₂MnSi and Co₂FeSi, and we have no test of one spin's gap against measurement."}, "notes": ["HSE06 exaggerates a metal's splitting of the spins, and can make a half-metal of one that really has no such gap, or no moments.", "The calculation keeps the crystal's symmetry, so it could miss a gap that needs orbitals or charges to order, or atoms to pair.", "The remaining notes are on the crystal's structure and ground state.", "Without a U, r²SCAN can turn an insulating oxide or halide with moments into a metal.", "r²SCAN can give a metal moments that are too large, or that the real one lacks, and can choose the wrong order."], "caution": "The crystal's structure or ground state is in some doubt; see the notes after the results.", "values": {"band_gap_eV": 0.0, "gap_of_one_spin_eV": 8.71, "sizes_of_the_largest_moments_within_atomic_spheres_μB": {"Zr": 0.24}}, "structure": {"cell": {"a": 6.701, "b": 10.097, "c": 4.158, "beta": 100.55}, "sites": [["K", "2a", 0, 0, 0], ["Zr", "4h", 0, 0.3203, 0.5], ["F", "4g", 0, 0.2664, 0], ["F", "4i", 0.4066, 0, 0.2332], ["F", "8j", 0.1908, 0.1432, 0.5659]], "relaxed_in": "r²SCAN", "starting_structure": "a calculated one from the Alexandria database"}, "ground_state": {"method": "r²SCAN", "program": "dft", "energy_above_hull_meV_per_atom": 25, "band_gap_eV": 0.0, "magnetic_order": "ferromagnetic", "kind_of_order_is_decided_in_this_method": false}, "notes_on_the_results": {"notes": ["It is a half-metal in HSE06: the minority spin has a gap of 8.71 eV, with the Fermi level about 7.4 eV above the gap's lower edge.", "In r²SCAN it is a half-metal too.", "The remaining notes are on the crystal's structure and ground state.", "The magnetic order is undecided, since the lowest states are too close to rank with confidence.", "The ground state's Fermi level lies about 0.6 eV above a gap of about 5.8 eV, with 1 electron between them for every 11 atoms."]}, "run_times": {"this_property": ["HSE06 single point with band energies (11 atoms, 128 k-points, bands at 3 k-points, spin-polarised): 23 s on 16 vCPUs (AMD EPYC)."]}}